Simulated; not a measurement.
{"formula": "Zr5Sn3N", "space_group": "P6_3/mcm", "property": "electric field gradients and quadrupole couplings", "method": {"name": "r²SCAN", "program": "dft", "known_error": "In our tests on 74 crystals, 83 quadrupole couplings of various elements lay typically 10% from the measured ones, and within 25% four times in five, though small ones can be far off."}, "notes": ["The gradients are for atoms at rest. Vzz is the tensor's principal value of largest size. A coupling is the size of eQVzz/h, for the isotope's tabulated quadrupole moment Q (Stone, IAEA, INDC(NDS)-0833, 2021). A site's number counts its element's sites in the structure's order.", "Spin–orbit coupling is left out, which can move the gradients at and beside Sn. In our tests it moved some heavy elements' by next to nothing, and Bi's in Bi₂Se₃ by over half."], "caution": "Some of these results are doubtful; see the notes after them.", "values": {"sites": {"Zr1": {"Vzz_1e21_V_per_m2": -2.73, "asymmetry": 0.0, "isotope": "91Zr", "quadrupole_coupling_size_MHz": 11.6, "highest_NQR_line_MHz": 3.49}, "Zr2": {"Vzz_1e21_V_per_m2": 1.47, "asymmetry": 0.1, "isotope": "91Zr", "quadrupole_coupling_size_MHz": 6.25, "highest_NQR_line_MHz": 1.87}, "Sn": {"Vzz_1e21_V_per_m2": -15.9, "asymmetry": 0.77}, "N": {"Vzz_1e21_V_per_m2": -1.05, "asymmetry": 0.0, "Vzz_axis": "along c", "isotope": "14N", "quadrupole_coupling_size_MHz": 0.52, "highest_NQR_line_MHz": 0.39}}}, "structure": {"cell": {"a": 8.451, "c": 5.781}, "sites": [["Zr", "4d", "1/3", "2/3", 0], ["Zr", "6g", 0.2205, 0, 0.25], ["Sn", "6g", 0.5946, 0, 0.25], ["N", "2b", 0, 0, 0]], "relaxed_in": "r²SCAN", "starting_structure": "a calculated one from the Materials Project"}, "ground_state": {"method": "r²SCAN", "program": "dft", "energy_above_hull_meV_per_atom": 0, "magnetic_order": "none"}, "notes_on_the_results": {"notes": ["By Löwdin's projections, N's p orbital along the axis of Vzz holds 1.41 electrons, and the two across it 1.39 each on average. These counts move charge from anions to cations, so they compare only between sites with like neighbours, and to about 0.03 electron. In our tests an imbalance of under 0.2 electron followed the gradient poorly.", "At Zr1, Zr2 and Sn, a coarser mesh of k-points may change the gradient by up to a quarter, or by 0.04 × 10²¹ V/m² where it is small."]}, "run_times": {"this_property": ["r²SCAN single point with electric field gradients, 2 runs (18 atoms): 9 s (324 k-points) and 13 s (704 k-points) on 16 vCPUs (AMD EPYC).", "r²SCAN single point (18 atoms, 324 k-points): 16 s on 16 vCPUs (AMD EPYC).", "Together these used 10 vCPU-minutes."]}}